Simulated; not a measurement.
{"series": "A molecule breaks one of a surface atom's bonds (the etchant: HF; the proton's relay: H₂O; the atom's end groups: (SH); the atom's bonds to the solid: 3; the kind of bond: an end group's)", "what_changes": "the surface and its site", "about": "These values are gathered from the members' own records, and the series may have further members that aren't given here. A pair of members is compared in the methods that have both. The methods disagree on it if two put it in opposite orders, each by more than any stated margin, and it's otherwise too close to tell if one is within that margin. Signs are counted likewise. A percentage is null where the mean size is within the margin. Agreement between methods doesn't show that they're right.", "quantities": [{"quantity": "the barrier from the lowest earlier minimum on the surface to the saddle, in eV", "methods_and_checks": [{"for": ["α-cristobalite SiO₂(101) with 4.9 single silanols per nm²; site 1; (*O)₃Si(SH); bond to SH"], "about": "Plane-wave PAW DFT on slabs in VASP 6.6.1, with no zero-point terms. A learned potential proposed the structures, r²SCAN+rVV10 converged them, and any other method is a single point on those. Where 17 saddles from the same search were set against experiments, mostly for small molecules on silicon and metals, r²SCAN+rVV10's energy from the gas was off by 0.38 eV on average (70% of their mean size), and too low in 16. Against seven measured activation energies of eliminations from silanes, halodisilanes and germanes in the gas, r²SCAN+rVV10 with zero-point terms was off by 0.18 eV on average (8%), and missed our mark on the changes between like reactions (0.28 eV off, or about 100% of their mean size). On those molecules ωB97M-V (7%) and CCSD(T) (5%) met our marks. The highest step of one atom's removal didn't predict the measured activation energies of eight whole etches of Si and SiO₂, and missed our mark. Three of those, all by halogens or their atoms, had a stage for which no path to a stable product was found, and the other five were off by 0.8 eV on average (about 80%). These checks, and any counts of repeated searches, are from calculations in our DFT code, another code. The quickest 26 of 28 steps that were searched afresh in both codes had the same sort of outcome, though in one a search found only a part of the path. Their r²SCAN+rVV10 barriers and other energies differed by a mean 0.018 eV (under 2%), and by at most 0.05 eV but for two reaction energies (0.13 and 0.28 eV), whose searches probably found different products. The other 2 weren't compared. RPBE has no dispersion term, so can put a state that dispersion binds, as it does a large adsorbed molecule, far too high. The methods' agreement is therefore also counted without it. A value “on a cluster” is a hybrid's on the slab, corrected to the named method on a cluster that is cut from it, and so isn't independent of that hybrid's."}, {"for": ["β-Si₃N₄(0001) with 6.0 NH₂ and 6.0 NH per nm²; site 1; (*N)₂(*NH)Si(SH); bond to SH"], "about": "Plane-wave PAW DFT on slabs in VASP 6.6.1, with no zero-point terms. A learned potential proposed the structures, r²SCAN+rVV10 converged them, and any other method is a single point on those. Where 17 saddles from the same search were set against experiments, mostly for small molecules on silicon and metals, r²SCAN+rVV10's energy from the gas was off by 0.38 eV on average (70% of their mean size), and too low in 16. Against seven measured activation energies of eliminations from silanes, halodisilanes and germanes in the gas, r²SCAN+rVV10 with zero-point terms was off by 0.18 eV on average (8%), and missed our mark on the changes between like reactions (0.28 eV off, or about 100% of their mean size). On those molecules ωB97M-V (7%) and CCSD(T) (5%) met our marks. The highest step of one atom's removal didn't predict the measured activation energies of eight whole etches of Si and SiO₂, and missed our mark. Three of those, all by halogens or their atoms, had a stage for which no path to a stable product was found, and the other five were off by 0.8 eV on average (about 80%). These checks, and any counts of repeated searches, are from calculations in our DFT code, another code. The quickest 26 of 28 steps that were searched afresh in both codes had the same sort of outcome, though in one a search found only a part of the path. Their r²SCAN+rVV10 barriers and other energies differed by a mean 0.018 eV (under 2%), and by at most 0.05 eV but for two reaction energies (0.13 and 0.28 eV), whose searches probably found different products. The other 2 weren't compared. RPBE has no dispersion term, so can put a state that dispersion binds, as it does a large adsorbed molecule, far too high. The methods' agreement is therefore also counted without it."}], "members": [{"member": "α-cristobalite SiO₂(101) with 4.9 single silanols per nm²; site 1; (*O)₃Si(SH); bond to SH", "note": "It counts from an adsorbed form off the path, in which one gas lies 5.3 Å from the nearest of the surface's reacting atoms, and 0.20 eV of it in r²SCAN+rVV10 is only the rise from there to the path's start.", "r²SCAN+rVV10": 1.22, "CCSD(T) on a cluster": 1.51, "HSE06-D3(BJ)": 1.41, "rev-vdW-DF2": 1.25, "RPBE": 1.44, "ωB97M-V on a cluster": 1.4}, {"member": "β-Si₃N₄(0001) with 6.0 NH₂ and 6.0 NH per nm²; site 1; (*N)₂(*NH)Si(SH); bond to SH", "note": "Its own record lists a doubt. A proton is held on the way by the surface's own N, so the surface helps this path as a base or a relay would. A neighbouring NH₂ holds one of the water's protons while the F displaces the SH as an ion, and the water then relays it. Saddle 1 is only a flat point as the F binds, whose unstable mode is mostly another NH₂'s. ", "r²SCAN+rVV10": 1.51, "HSE06-D3(BJ)": 1.59, "rev-vdW-DF2": 1.45, "RPBE": 1.55}], "agreement": {"margin": 0.03, "all methods but CCSD(T) on a cluster and RPBE and ωB97M-V on a cluster": {"on_each_member's_sign": {"agree": 2, "disagree": 0}, "on_each_pair's_order": {"agree": 1, "disagree": 0}}, "all methods": {"on_each_member's_sign": {"agree": 2, "disagree": 0}, "on_each_pair's_order": {"agree": 1, "disagree": 0}}, "HSE06-D3(BJ) against r²SCAN+rVV10": {"on_each_member's_sign": {"agree": 2, "disagree": 0}, "on_each_pair's_order": {"agree": 1, "disagree": 0}, "mean_difference": 0.135, "mean_absolute_difference_as_percent_of_the_mean_size": 9.9, "mean_absolute_difference_in_changes_between_members_as_percent_of_their_mean_size": 37.9}, "rev-vdW-DF2 against r²SCAN+rVV10": {"on_each_member's_sign": {"agree": 2, "disagree": 0}, "on_each_pair's_order": {"agree": 1, "disagree": 0}, "mean_difference": -0.015, "mean_absolute_difference_as_percent_of_the_mean_size": 3.3, "mean_absolute_difference_in_changes_between_members_as_percent_of_their_mean_size": 31.0}, "RPBE against r²SCAN+rVV10": {"on_each_member's_sign": {"agree": 2, "disagree": 0}, "on_each_pair's_order": {"agree": 1, "disagree": 0}, "mean_difference": 0.13, "mean_absolute_difference_as_percent_of_the_mean_size": 9.5, "mean_absolute_difference_in_changes_between_members_as_percent_of_their_mean_size": 62.1}}}, {"quantity": "the largest rise on the whole way from the reactants to the products, any desorption included, in eV", "methods_and_checks": [{"for": ["α-cristobalite SiO₂(101) with 4.9 single silanols per nm²; site 1; (*O)₃Si(SH); bond to SH"], "about": "Plane-wave PAW DFT on slabs in VASP 6.6.1, with no zero-point terms. A learned potential proposed the structures, r²SCAN+rVV10 converged them, and any other method is a single point on those. Where 17 saddles from the same search were set against experiments, mostly for small molecules on silicon and metals, r²SCAN+rVV10's energy from the gas was off by 0.38 eV on average (70% of their mean size), and too low in 16. Against seven measured activation energies of eliminations from silanes, halodisilanes and germanes in the gas, r²SCAN+rVV10 with zero-point terms was off by 0.18 eV on average (8%), and missed our mark on the changes between like reactions (0.28 eV off, or about 100% of their mean size). On those molecules ωB97M-V (7%) and CCSD(T) (5%) met our marks. The highest step of one atom's removal didn't predict the measured activation energies of eight whole etches of Si and SiO₂, and missed our mark. Three of those, all by halogens or their atoms, had a stage for which no path to a stable product was found, and the other five were off by 0.8 eV on average (about 80%). These checks, and any counts of repeated searches, are from calculations in our DFT code, another code. The quickest 26 of 28 steps that were searched afresh in both codes had the same sort of outcome, though in one a search found only a part of the path. Their r²SCAN+rVV10 barriers and other energies differed by a mean 0.018 eV (under 2%), and by at most 0.05 eV but for two reaction energies (0.13 and 0.28 eV), whose searches probably found different products. The other 2 weren't compared. RPBE has no dispersion term, so can put a state that dispersion binds, as it does a large adsorbed molecule, far too high. The methods' agreement is therefore also counted without it. A value “on a cluster” is a hybrid's on the slab, corrected to the named method on a cluster that is cut from it, and so isn't independent of that hybrid's."}, {"for": ["β-Si₃N₄(0001) with 6.0 NH₂ and 6.0 NH per nm²; site 1; (*N)₂(*NH)Si(SH); bond to SH"], "about": "Plane-wave PAW DFT on slabs in VASP 6.6.1, with no zero-point terms. A learned potential proposed the structures, r²SCAN+rVV10 converged them, and any other method is a single point on those. Where 17 saddles from the same search were set against experiments, mostly for small molecules on silicon and metals, r²SCAN+rVV10's energy from the gas was off by 0.38 eV on average (70% of their mean size), and too low in 16. Against seven measured activation energies of eliminations from silanes, halodisilanes and germanes in the gas, r²SCAN+rVV10 with zero-point terms was off by 0.18 eV on average (8%), and missed our mark on the changes between like reactions (0.28 eV off, or about 100% of their mean size). On those molecules ωB97M-V (7%) and CCSD(T) (5%) met our marks. The highest step of one atom's removal didn't predict the measured activation energies of eight whole etches of Si and SiO₂, and missed our mark. Three of those, all by halogens or their atoms, had a stage for which no path to a stable product was found, and the other five were off by 0.8 eV on average (about 80%). These checks, and any counts of repeated searches, are from calculations in our DFT code, another code. The quickest 26 of 28 steps that were searched afresh in both codes had the same sort of outcome, though in one a search found only a part of the path. Their r²SCAN+rVV10 barriers and other energies differed by a mean 0.018 eV (under 2%), and by at most 0.05 eV but for two reaction energies (0.13 and 0.28 eV), whose searches probably found different products. The other 2 weren't compared. RPBE has no dispersion term, so can put a state that dispersion binds, as it does a large adsorbed molecule, far too high. The methods' agreement is therefore also counted without it."}], "members": [{"member": "α-cristobalite SiO₂(101) with 4.9 single silanols per nm²; site 1; (*O)₃Si(SH); bond to SH", "note": "It counts from an adsorbed form off the path, in which one gas lies 5.3 Å from the nearest of the surface's reacting atoms, and 0.20 eV of it in r²SCAN+rVV10 is only the rise from there to the path's start.", "r²SCAN+rVV10": 1.22, "CCSD(T) on a cluster": 1.51, "HSE06-D3(BJ)": 1.41, "rev-vdW-DF2": 1.25, "RPBE": 1.44, "ωB97M-V on a cluster": 1.4}, {"member": "β-Si₃N₄(0001) with 6.0 NH₂ and 6.0 NH per nm²; site 1; (*N)₂(*NH)Si(SH); bond to SH", "note": "Its own record lists a doubt. A proton is held on the way by the surface's own N, so the surface helps this path as a base or a relay would. A neighbouring NH₂ holds one of the water's protons while the F displaces the SH as an ion, and the water then relays it. Saddle 1 is only a flat point as the F binds, whose unstable mode is mostly another NH₂'s. ", "r²SCAN+rVV10": 1.51, "HSE06-D3(BJ)": 1.59, "rev-vdW-DF2": 1.45, "RPBE": 1.55}], "agreement": {"margin": 0.03, "all methods but CCSD(T) on a cluster and RPBE and ωB97M-V on a cluster": {"on_each_member's_sign": {"agree": 2, "disagree": 0}, "on_each_pair's_order": {"agree": 1, "disagree": 0}}, "all methods": {"on_each_member's_sign": {"agree": 2, "disagree": 0}, "on_each_pair's_order": {"agree": 1, "disagree": 0}}, "HSE06-D3(BJ) against r²SCAN+rVV10": {"on_each_member's_sign": {"agree": 2, "disagree": 0}, "on_each_pair's_order": {"agree": 1, "disagree": 0}, "mean_difference": 0.135, "mean_absolute_difference_as_percent_of_the_mean_size": 9.9, "mean_absolute_difference_in_changes_between_members_as_percent_of_their_mean_size": 37.9}, "rev-vdW-DF2 against r²SCAN+rVV10": {"on_each_member's_sign": {"agree": 2, "disagree": 0}, "on_each_pair's_order": {"agree": 1, "disagree": 0}, "mean_difference": -0.015, "mean_absolute_difference_as_percent_of_the_mean_size": 3.3, "mean_absolute_difference_in_changes_between_members_as_percent_of_their_mean_size": 31.0}, "RPBE against r²SCAN+rVV10": {"on_each_member's_sign": {"agree": 2, "disagree": 0}, "on_each_pair's_order": {"agree": 1, "disagree": 0}, "mean_difference": 0.13, "mean_absolute_difference_as_percent_of_the_mean_size": 9.5, "mean_absolute_difference_in_changes_between_members_as_percent_of_their_mean_size": 62.1}}}, {"quantity": "the saddle's energy from the gas, in eV", "methods_and_checks": [{"for": ["α-cristobalite SiO₂(101) with 4.9 single silanols per nm²; site 1; (*O)₃Si(SH); bond to SH"], "about": "Plane-wave PAW DFT on slabs in VASP 6.6.1, with no zero-point terms. A learned potential proposed the structures, r²SCAN+rVV10 converged them, and any other method is a single point on those. Where 17 saddles from the same search were set against experiments, mostly for small molecules on silicon and metals, r²SCAN+rVV10's energy from the gas was off by 0.38 eV on average (70% of their mean size), and too low in 16. Against seven measured activation energies of eliminations from silanes, halodisilanes and germanes in the gas, r²SCAN+rVV10 with zero-point terms was off by 0.18 eV on average (8%), and missed our mark on the changes between like reactions (0.28 eV off, or about 100% of their mean size). On those molecules ωB97M-V (7%) and CCSD(T) (5%) met our marks. The highest step of one atom's removal didn't predict the measured activation energies of eight whole etches of Si and SiO₂, and missed our mark. Three of those, all by halogens or their atoms, had a stage for which no path to a stable product was found, and the other five were off by 0.8 eV on average (about 80%). These checks, and any counts of repeated searches, are from calculations in our DFT code, another code. The quickest 26 of 28 steps that were searched afresh in both codes had the same sort of outcome, though in one a search found only a part of the path. Their r²SCAN+rVV10 barriers and other energies differed by a mean 0.018 eV (under 2%), and by at most 0.05 eV but for two reaction energies (0.13 and 0.28 eV), whose searches probably found different products. The other 2 weren't compared. RPBE has no dispersion term, so can put a state that dispersion binds, as it does a large adsorbed molecule, far too high. The methods' agreement is therefore also counted without it. A value “on a cluster” is a hybrid's on the slab, corrected to the named method on a cluster that is cut from it, and so isn't independent of that hybrid's."}, {"for": ["β-Si₃N₄(0001) with 6.0 NH₂ and 6.0 NH per nm²; site 1; (*N)₂(*NH)Si(SH); bond to SH"], "about": "Plane-wave PAW DFT on slabs in VASP 6.6.1, with no zero-point terms. A learned potential proposed the structures, r²SCAN+rVV10 converged them, and any other method is a single point on those. Where 17 saddles from the same search were set against experiments, mostly for small molecules on silicon and metals, r²SCAN+rVV10's energy from the gas was off by 0.38 eV on average (70% of their mean size), and too low in 16. Against seven measured activation energies of eliminations from silanes, halodisilanes and germanes in the gas, r²SCAN+rVV10 with zero-point terms was off by 0.18 eV on average (8%), and missed our mark on the changes between like reactions (0.28 eV off, or about 100% of their mean size). On those molecules ωB97M-V (7%) and CCSD(T) (5%) met our marks. The highest step of one atom's removal didn't predict the measured activation energies of eight whole etches of Si and SiO₂, and missed our mark. Three of those, all by halogens or their atoms, had a stage for which no path to a stable product was found, and the other five were off by 0.8 eV on average (about 80%). These checks, and any counts of repeated searches, are from calculations in our DFT code, another code. The quickest 26 of 28 steps that were searched afresh in both codes had the same sort of outcome, though in one a search found only a part of the path. Their r²SCAN+rVV10 barriers and other energies differed by a mean 0.018 eV (under 2%), and by at most 0.05 eV but for two reaction energies (0.13 and 0.28 eV), whose searches probably found different products. The other 2 weren't compared. RPBE has no dispersion term, so can put a state that dispersion binds, as it does a large adsorbed molecule, far too high. The methods' agreement is therefore also counted without it."}], "members": [{"member": "α-cristobalite SiO₂(101) with 4.9 single silanols per nm²; site 1; (*O)₃Si(SH); bond to SH", "r²SCAN+rVV10": -0.19, "CCSD(T) on a cluster": 0.31, "HSE06-D3(BJ)": 0.09, "rev-vdW-DF2": -0.07, "RPBE": 0.67, "ωB97M-V on a cluster": 0.15}, {"member": "β-Si₃N₄(0001) with 6.0 NH₂ and 6.0 NH per nm²; site 1; (*N)₂(*NH)Si(SH); bond to SH", "note": "Its own record lists a doubt. A proton is held on the way by the surface's own N, so the surface helps this path as a base or a relay would. A neighbouring NH₂ holds one of the water's protons while the F displaces the SH as an ion, and the water then relays it. Saddle 1 is only a flat point as the F binds, whose unstable mode is mostly another NH₂'s. ", "r²SCAN+rVV10": 0.03, "HSE06-D3(BJ)": 0.26, "rev-vdW-DF2": 0.12, "RPBE": 0.93}], "agreement": {"margin": 0.03, "all methods but CCSD(T) on a cluster and RPBE and ωB97M-V on a cluster": {"on_each_member's_sign": {"agree": 0, "disagree": 1, "too_close_to_tell": 1}, "on_each_pair's_order": {"agree": 1, "disagree": 0}}, "all methods": {"on_each_member's_sign": {"agree": 0, "disagree": 1, "too_close_to_tell": 1}, "on_each_pair's_order": {"agree": 1, "disagree": 0}}, "HSE06-D3(BJ) against r²SCAN+rVV10": {"on_each_member's_sign": {"agree": 0, "disagree": 1, "too_close_to_tell": 1}, "on_each_pair's_order": {"agree": 1, "disagree": 0}, "mean_difference": 0.255, "mean_absolute_difference_as_percent_of_the_mean_size": 231.8, "mean_absolute_difference_in_changes_between_members_as_percent_of_their_mean_size": 22.7}, "rev-vdW-DF2 against r²SCAN+rVV10": {"on_each_member's_sign": {"agree": 1, "disagree": 0, "too_close_to_tell": 1}, "on_each_pair's_order": {"agree": 1, "disagree": 0}, "mean_difference": 0.105, "mean_absolute_difference_as_percent_of_the_mean_size": 95.5, "mean_absolute_difference_in_changes_between_members_as_percent_of_their_mean_size": 13.6}, "RPBE against r²SCAN+rVV10": {"on_each_member's_sign": {"agree": 0, "disagree": 1, "too_close_to_tell": 1}, "on_each_pair's_order": {"agree": 1, "disagree": 0}, "mean_difference": 0.88, "mean_absolute_difference_as_percent_of_the_mean_size": 800.0, "mean_absolute_difference_in_changes_between_members_as_percent_of_their_mean_size": 18.2}}}, {"quantity": "the adsorption energy, in eV", "methods_and_checks": [{"for": ["α-cristobalite SiO₂(101) with 4.9 single silanols per nm²; site 1; (*O)₃Si(SH); bond to SH"], "about": "Plane-wave PAW DFT on slabs in VASP 6.6.1, with no zero-point terms. A learned potential proposed the structures, r²SCAN+rVV10 converged them, and any other method is a single point on those. Where 17 saddles from the same search were set against experiments, mostly for small molecules on silicon and metals, r²SCAN+rVV10's energy from the gas was off by 0.38 eV on average (70% of their mean size), and too low in 16. Against seven measured activation energies of eliminations from silanes, halodisilanes and germanes in the gas, r²SCAN+rVV10 with zero-point terms was off by 0.18 eV on average (8%), and missed our mark on the changes between like reactions (0.28 eV off, or about 100% of their mean size). On those molecules ωB97M-V (7%) and CCSD(T) (5%) met our marks. The highest step of one atom's removal didn't predict the measured activation energies of eight whole etches of Si and SiO₂, and missed our mark. Three of those, all by halogens or their atoms, had a stage for which no path to a stable product was found, and the other five were off by 0.8 eV on average (about 80%). These checks, and any counts of repeated searches, are from calculations in our DFT code, another code. The quickest 26 of 28 steps that were searched afresh in both codes had the same sort of outcome, though in one a search found only a part of the path. Their r²SCAN+rVV10 barriers and other energies differed by a mean 0.018 eV (under 2%), and by at most 0.05 eV but for two reaction energies (0.13 and 0.28 eV), whose searches probably found different products. The other 2 weren't compared. RPBE has no dispersion term, so can put a state that dispersion binds, as it does a large adsorbed molecule, far too high. The methods' agreement is therefore also counted without it. A value “on a cluster” is a hybrid's on the slab, corrected to the named method on a cluster that is cut from it, and so isn't independent of that hybrid's."}, {"for": ["β-Si₃N₄(0001) with 6.0 NH₂ and 6.0 NH per nm²; site 1; (*N)₂(*NH)Si(SH); bond to SH"], "about": "Plane-wave PAW DFT on slabs in VASP 6.6.1, with no zero-point terms. A learned potential proposed the structures, r²SCAN+rVV10 converged them, and any other method is a single point on those. Where 17 saddles from the same search were set against experiments, mostly for small molecules on silicon and metals, r²SCAN+rVV10's energy from the gas was off by 0.38 eV on average (70% of their mean size), and too low in 16. Against seven measured activation energies of eliminations from silanes, halodisilanes and germanes in the gas, r²SCAN+rVV10 with zero-point terms was off by 0.18 eV on average (8%), and missed our mark on the changes between like reactions (0.28 eV off, or about 100% of their mean size). On those molecules ωB97M-V (7%) and CCSD(T) (5%) met our marks. The highest step of one atom's removal didn't predict the measured activation energies of eight whole etches of Si and SiO₂, and missed our mark. Three of those, all by halogens or their atoms, had a stage for which no path to a stable product was found, and the other five were off by 0.8 eV on average (about 80%). These checks, and any counts of repeated searches, are from calculations in our DFT code, another code. The quickest 26 of 28 steps that were searched afresh in both codes had the same sort of outcome, though in one a search found only a part of the path. Their r²SCAN+rVV10 barriers and other energies differed by a mean 0.018 eV (under 2%), and by at most 0.05 eV but for two reaction energies (0.13 and 0.28 eV), whose searches probably found different products. The other 2 weren't compared. RPBE has no dispersion term, so can put a state that dispersion binds, as it does a large adsorbed molecule, far too high. The methods' agreement is therefore also counted without it."}], "members": [{"member": "α-cristobalite SiO₂(101) with 4.9 single silanols per nm²; site 1; (*O)₃Si(SH); bond to SH", "r²SCAN+rVV10": -1.41, "CCSD(T) on a cluster": -1.19, "HSE06-D3(BJ)": -1.32, "rev-vdW-DF2": -1.31, "RPBE": -0.77, "ωB97M-V on a cluster": -1.25}, {"member": "β-Si₃N₄(0001) with 6.0 NH₂ and 6.0 NH per nm²; site 1; (*N)₂(*NH)Si(SH); bond to SH", "note": "Its own record lists a doubt.", "r²SCAN+rVV10": -1.48, "HSE06-D3(BJ)": -1.33, "rev-vdW-DF2": -1.33, "RPBE": -0.62}], "agreement": {"margin": 0.03, "all methods but CCSD(T) on a cluster and RPBE and ωB97M-V on a cluster": {"on_each_member's_sign": {"agree": 2, "disagree": 0}, "on_each_pair's_order": {"agree": 0, "disagree": 0, "too_close_to_tell": 1}}, "all methods": {"on_each_member's_sign": {"agree": 2, "disagree": 0}, "on_each_pair's_order": {"agree": 0, "disagree": 1}}, "HSE06-D3(BJ) against r²SCAN+rVV10": {"on_each_member's_sign": {"agree": 2, "disagree": 0}, "on_each_pair's_order": {"agree": 0, "disagree": 0, "too_close_to_tell": 1}, "mean_difference": 0.12, "mean_absolute_difference_as_percent_of_the_mean_size": 8.3, "mean_absolute_difference_in_changes_between_members_as_percent_of_their_mean_size": 85.7}, "rev-vdW-DF2 against r²SCAN+rVV10": {"on_each_member's_sign": {"agree": 2, "disagree": 0}, "on_each_pair's_order": {"agree": 0, "disagree": 0, "too_close_to_tell": 1}, "mean_difference": 0.125, "mean_absolute_difference_as_percent_of_the_mean_size": 8.7, "mean_absolute_difference_in_changes_between_members_as_percent_of_their_mean_size": 71.4}, "RPBE against r²SCAN+rVV10": {"on_each_member's_sign": {"agree": 2, "disagree": 0}, "on_each_pair's_order": {"agree": 0, "disagree": 1}, "mean_difference": 0.75, "mean_absolute_difference_as_percent_of_the_mean_size": 51.9, "mean_absolute_difference_in_changes_between_members_as_percent_of_their_mean_size": 314.3}}}, {"quantity": "the reaction energy, in eV", "methods_and_checks": [{"for": ["α-cristobalite SiO₂(101) with 4.9 single silanols per nm²; site 1; (*O)₃Si(SH); bond to SH"], "about": "Plane-wave PAW DFT on slabs in VASP 6.6.1, with no zero-point terms. A learned potential proposed the structures, r²SCAN+rVV10 converged them, and any other method is a single point on those. Where 17 saddles from the same search were set against experiments, mostly for small molecules on silicon and metals, r²SCAN+rVV10's energy from the gas was off by 0.38 eV on average (70% of their mean size), and too low in 16. Against seven measured activation energies of eliminations from silanes, halodisilanes and germanes in the gas, r²SCAN+rVV10 with zero-point terms was off by 0.18 eV on average (8%), and missed our mark on the changes between like reactions (0.28 eV off, or about 100% of their mean size). On those molecules ωB97M-V (7%) and CCSD(T) (5%) met our marks. The highest step of one atom's removal didn't predict the measured activation energies of eight whole etches of Si and SiO₂, and missed our mark. Three of those, all by halogens or their atoms, had a stage for which no path to a stable product was found, and the other five were off by 0.8 eV on average (about 80%). These checks, and any counts of repeated searches, are from calculations in our DFT code, another code. The quickest 26 of 28 steps that were searched afresh in both codes had the same sort of outcome, though in one a search found only a part of the path. Their r²SCAN+rVV10 barriers and other energies differed by a mean 0.018 eV (under 2%), and by at most 0.05 eV but for two reaction energies (0.13 and 0.28 eV), whose searches probably found different products. The other 2 weren't compared. RPBE has no dispersion term, so can put a state that dispersion binds, as it does a large adsorbed molecule, far too high. The methods' agreement is therefore also counted without it. A value “on a cluster” is a hybrid's on the slab, corrected to the named method on a cluster that is cut from it, and so isn't independent of that hybrid's."}, {"for": ["β-Si₃N₄(0001) with 6.0 NH₂ and 6.0 NH per nm²; site 1; (*N)₂(*NH)Si(SH); bond to SH"], "about": "Plane-wave PAW DFT on slabs in VASP 6.6.1, with no zero-point terms. A learned potential proposed the structures, r²SCAN+rVV10 converged them, and any other method is a single point on those. Where 17 saddles from the same search were set against experiments, mostly for small molecules on silicon and metals, r²SCAN+rVV10's energy from the gas was off by 0.38 eV on average (70% of their mean size), and too low in 16. Against seven measured activation energies of eliminations from silanes, halodisilanes and germanes in the gas, r²SCAN+rVV10 with zero-point terms was off by 0.18 eV on average (8%), and missed our mark on the changes between like reactions (0.28 eV off, or about 100% of their mean size). On those molecules ωB97M-V (7%) and CCSD(T) (5%) met our marks. The highest step of one atom's removal didn't predict the measured activation energies of eight whole etches of Si and SiO₂, and missed our mark. Three of those, all by halogens or their atoms, had a stage for which no path to a stable product was found, and the other five were off by 0.8 eV on average (about 80%). These checks, and any counts of repeated searches, are from calculations in our DFT code, another code. The quickest 26 of 28 steps that were searched afresh in both codes had the same sort of outcome, though in one a search found only a part of the path. Their r²SCAN+rVV10 barriers and other energies differed by a mean 0.018 eV (under 2%), and by at most 0.05 eV but for two reaction energies (0.13 and 0.28 eV), whose searches probably found different products. The other 2 weren't compared. RPBE has no dispersion term, so can put a state that dispersion binds, as it does a large adsorbed molecule, far too high. The methods' agreement is therefore also counted without it."}], "members": [{"member": "α-cristobalite SiO₂(101) with 4.9 single silanols per nm²; site 1; (*O)₃Si(SH); bond to SH", "note": "It's to the lowest product found. The path's own is -0.76 eV in r²SCAN+rVV10.", "r²SCAN+rVV10": -0.84, "HSE06-D3(BJ)": -0.68, "rev-vdW-DF2": -0.72, "RPBE": -0.95}, {"member": "β-Si₃N₄(0001) with 6.0 NH₂ and 6.0 NH per nm²; site 1; (*N)₂(*NH)Si(SH); bond to SH", "note": "Its own record lists a doubt. It's to the lowest product found. The path's own is -0.92 eV in r²SCAN+rVV10.", "r²SCAN+rVV10": -0.94, "HSE06-D3(BJ)": -0.71, "rev-vdW-DF2": -0.83, "RPBE": -1.1}], "agreement": {"margin": 0.03, "all methods but RPBE": {"on_each_member's_sign": {"agree": 2, "disagree": 0}, "on_each_pair's_order": {"agree": 0, "disagree": 0, "too_close_to_tell": 1}}, "all methods": {"on_each_member's_sign": {"agree": 2, "disagree": 0}, "on_each_pair's_order": {"agree": 0, "disagree": 0, "too_close_to_tell": 1}}, "HSE06-D3(BJ) against r²SCAN+rVV10": {"on_each_member's_sign": {"agree": 2, "disagree": 0}, "on_each_pair's_order": {"agree": 0, "disagree": 0, "too_close_to_tell": 1}, "mean_difference": 0.195, "mean_absolute_difference_as_percent_of_the_mean_size": 21.9, "mean_absolute_difference_in_changes_between_members_as_percent_of_their_mean_size": 70.0}, "rev-vdW-DF2 against r²SCAN+rVV10": {"on_each_member's_sign": {"agree": 2, "disagree": 0}, "on_each_pair's_order": {"agree": 1, "disagree": 0}, "mean_difference": 0.115, "mean_absolute_difference_as_percent_of_the_mean_size": 12.9, "mean_absolute_difference_in_changes_between_members_as_percent_of_their_mean_size": 10.0}, "RPBE against r²SCAN+rVV10": {"on_each_member's_sign": {"agree": 2, "disagree": 0}, "on_each_pair's_order": {"agree": 1, "disagree": 0}, "mean_difference": -0.135, "mean_absolute_difference_as_percent_of_the_mean_size": 15.2, "mean_absolute_difference_in_changes_between_members_as_percent_of_their_mean_size": 50.0}}}]}